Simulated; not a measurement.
{"material": "Ge/In₀.₃₇₅Al₀.₆₂₅P on Ge(110)", "family": "junctions between semiconductors of different families", "design": {"substrate": "Ge", "face": "110", "first": "Ge", "second": "In0.375Al0.625P"}, "junction": "Ge/In₀.₃₇₅Al₀.₆₂₅P on Ge(110)", "substrate": "Ge", "face": "110", "method": "VASP. Each layer is strained to the substrate's lattice and relaxed in r²SCAN+rVV10. Its band edges are HSE06's, plus the shift that spin–orbit coupling gives the valence edge in r²SCAN. A superlattice of the two, relaxed in r²SCAN, lines them up. An alloy's conduction edge is the centre of its lowest unfolded valley. Its valence edge comes from the centre of its cell's three top levels, split again by the standard three-band formula, with its parents' calculated splitting under this strain and the cell's own strength of spin–orbit coupling.", "check_against_measurements": {"summary": "Against 14 measured junctions between families, the barrier for holes missed by 0.38 eV on average and by up to 0.75. Ten have germanium or its tin alloy as one side, six of them from one laboratory, and all ten steps came out too large in size. Only two join a III–V to a II–VI, and both came out about 0.2 eV too small. The other two, with silicon and copper chloride, came out 0.6 eV too small, and silicon-rich layers were left out of these rules after that was seen. Ten were measured on (001), where the offset depends on the interface's make-up, and all were calculated on (110). Barriers for electrons missed by 0.34 on average, their changes were no better than predicting none, and the gaps weren't scored.", "properties": {"barrier for holes": {"bar": "missed, with values 0.38 eV off on average against a bar of 0.34, though its error in a change is 0.17 where predicting no change has 0.49", "least_change_taken_as_resolved": "0.65 eV"}}, "failed": {"barrier for electrons": "an error in a change of 0.34 eV, against a bar of 0.17 and 0.33 for predicting no change"}}, "limits": "The atoms are at rest and the interfaces abrupt. Each layer is taken as coherent and uniform, whether or not it could be grown so. This method's gaps are mostly too small, by up to about 0.3 eV in cubic III–V compounds, 0.5 in cubic II–VI ones and 0.9 in ZnO, so it can close a narrow gap that is really open. Real interfaces between families mix and dope each other, which is left out. Against the centre of the top levels in cells of 256 atoms, in r²SCAN without spin–orbit coupling, an alloy's valence edge was mostly within 0.04 eV, but up to 0.12 too low in alloys of very unlike anions, whose highest, partly localised level lay up to 0.18 above it. The small cell also mixes the valleys, so the conduction edge can lie 0.3 eV above the cell's lowest level, and is then uncertain by about 0.1.", "definition": "A barrier is the step in energy that a carrier meets in passing from the first layer into the second, as the mean of the superlattice's two interfaces. For electrons it is the second layer's conduction edge less the first's, and for holes the first layer's valence edge less the second's.", "barriers_eV": {"HSE06": {"electrons": 0.09, "holes": 1.304}, "HSE06 with spin–orbit coupling": {"electrons": 0.09, "holes": 1.387}}, "alignment_as_calculated": "of type I, with both carriers in the first layer, though its smaller barrier is near enough to zero for the method's error to change the type", "first_layer": {"material": "Ge", "cell": "four atoms", "unstrained_a_by_Vegards_law_A": 5.65, "mean_strain_in_plane_percent": 0.0, "strain_along_growth_axis_percent": -0.0, "mean_tensile_stress_in_plane_GPa": -0.1, "mean_bond_lengths_A": {"Ge–Ge": 2.447}, "band_gap_eV": {"HSE06": 0.812, "HSE06 with spin–orbit coupling": 0.716}, "HSE06_valleys_above_conduction_edge_eV": {"L": [-0.0, -0.0, 0.0, 0.0], "Γ": [0.09], "Δ": [0.24, 0.24, 0.24], "X": [0.44, 0.44, 0.44]}, "r2SCAN_splitting_of_top_two_valence_bands_eV": 0.0, "structure_before_relaxing": {"cell_A": [[3.995, 0.0, 0.0], [0.0, 5.65, 0.0], [0.0, 0.0, 3.995]], "symbols": ["Ge", "Ge", "Ge", "Ge"], "positions_A": [[0.0, 0.0, 0.999], [0.0, 1.412, 2.996], [1.998, 2.825, 2.996], [1.998, 4.238, 0.999]]}, "structure_after_relaxing": {"cell_A": [[3.995, 0.0, 0.0], [0.0, 5.65, 0.0], [0.0, 0.0, 3.995]], "symbols": ["Ge", "Ge", "Ge", "Ge"], "positions_A": [[0.0, 0.0, 0.999], [0.0, 1.412, 2.996], [1.998, 2.825, 2.996], [1.998, 4.238, 0.999]]}}, "second_layer": {"material": "In0.375Al0.625P", "cell": "one special quasirandom structure of 32 atoms", "unstrained_a_by_Vegards_law_A": 5.622, "mean_strain_in_plane_percent": 0.5, "strain_along_growth_axis_percent": -0.55, "mean_tensile_stress_in_plane_GPa": 1.0, "mean_bond_lengths_A": {"Al–P": 2.385, "In–P": 2.532}, "band_gap_eV": {"HSE06": 2.206, "HSE06 with spin–orbit coupling": 2.193}, "HSE06_valleys_above_conduction_edge_eV": {"X": [0.04, 0.04, 0.0], "Δ": [0.16, 0.16, 0.11], "Γ": [0.62], "L": [0.64, 0.64, 0.73, 0.74]}, "splitting_of_top_two_valence_bands_from_its_parents_under_this_strain_eV": 0.044, "small_cells_own_highest_level_above_the_valence_edge_eV": 0.081, "structure_before_relaxing": {"cell_A": [[7.99, 0.0, 0.0], [0.0, 11.3, 0.0], [0.0, 0.0, 7.927]], "symbols": ["In", "P", "In", "P", "Al", "P", "In", "P", "In", "P", "Al", "P", "In", "P", "Al", "P", "Al", "P", "Al", "P", "Al", "P", "Al", "P", "In", "P", "Al", "P", "Al", "P", "Al", "P"], "positions_A": [[0.0, 0.0, 0.991], [0.0, 1.412, 2.973], [1.998, 2.825, 2.973], [1.998, 4.238, 0.991], [0.0, 0.0, 4.954], [0.0, 1.412, 6.936], [1.998, 2.825, 6.936], [1.998, 4.238, 4.954], [0.0, 5.65, 0.991], [0.0, 7.062, 2.973], [1.998, 8.475, 2.973], [1.998, 9.888, 0.991], [0.0, 5.65, 4.954], [0.0, 7.062, 6.936], [1.998, 8.475, 6.936], [1.998, 9.888, 4.954], [3.995, 0.0, 0.991], [3.995, 1.412, 2.973], [5.993, 2.825, 2.973], [5.993, 4.238, 0.991], [3.995, 0.0, 4.954], [3.995, 1.412, 6.936], [5.993, 2.825, 6.936], [5.993, 4.238, 4.954], [3.995, 5.65, 0.991], [3.995, 7.062, 2.973], [5.993, 8.475, 2.973], [5.993, 9.888, 0.991], [3.995, 5.65, 4.954], [3.995, 7.062, 6.936], [5.993, 8.475, 6.936], [5.993, 9.888, 4.954]]}, "structure_after_relaxing": {"cell_A": [[7.99, 0.0, 0.0], [0.0, 11.3, 0.0], [0.0, 0.0, 7.907]], "symbols": ["In", "P", "In", "P", "Al", "P", "In", "P", "In", "P", "Al", "P", "In", "P", "Al", "P", "Al", "P", "Al", "P", "Al", "P", "Al", "P", "In", "P", "Al", "P", "Al", "P", "Al", "P"], "positions_A": [[-0.03, -0.059, 0.988], [-0.098, 1.389, 3.074], [2.032, 2.762, 3.002], [1.993, 4.243, 0.988], [-0.03, -0.047, 4.942], [-0.098, 1.389, 6.81], [2.032, 2.762, 6.882], [2.101, 4.358, 4.942], [-0.046, 5.698, 0.988], [-0.007, 7.273, 2.966], [2.032, 8.528, 2.996], [2.107, 9.83, 0.988], [-0.043, 5.697, 4.942], [-0.007, 7.273, 6.919], [2.032, 8.528, 6.888], [2.0, 9.939, 4.942], [4.026, -0.061, 0.988], [4.096, 1.278, 2.966], [5.959, 2.766, 2.996], [5.988, 4.062, 0.988], [4.027, -0.055, 4.942], [4.096, 1.278, 6.918], [5.959, 2.766, 6.888], [5.876, 4.177, 4.942], [4.035, 5.697, 0.988], [4.01, 7.159, 3.074], [5.965, 8.519, 2.997], [5.881, 9.781, 0.988], [4.027, 5.698, 4.942], [4.01, 7.159, 6.81], [5.965, 8.519, 6.887], [5.994, 9.892, 4.942]]}}, "superlattice_before_relaxing": {"cell_A": [[7.99, 0.0, 0.0], [0.0, 11.3, 0.0], [0.0, 0.0, 31.795]], "symbols": ["Ge", "Ge", "Ge", "Ge", "Ge", "Ge", "Ge", "Ge", "Ge", "Ge", "Ge", "Ge", "Ge", "Ge", "Ge", "Ge", "Ge", "Ge", "Ge", "Ge", "Ge", "Ge", "Ge", "Ge", "Ge", "Ge", "Ge", "Ge", "Ge", "Ge", "Ge", "Ge", "Ge", "Ge", "Ge", "Ge", "Ge", "Ge", "Ge", "Ge", "Ge", "Ge", "Ge", "Ge", "Ge", "Ge", "Ge", "Ge", "Ge", "Ge", "Ge", "Ge", "Ge", "Ge", "Ge", "Ge", "Ge", "Ge", "Ge", "Ge", "Ge", "Ge", "Ge", "Ge", "In", "P", "In", "P", "Al", "P", "In", "P", "In", "P", "Al", "P", "In", "P", "Al", "P", "Al", "P", "Al", "P", "Al", "P", "Al", "P", "In", "P", "Al", "P", "Al", "P", "Al", "P", "In", "P", "In", "P", "Al", "P", "In", "P", "In", "P", "Al", "P", "In", "P", "Al", "P", "Al", "P", "Al", "P", "Al", "P", "Al", "P", "In", "P", "Al", "P", "Al", "P", "Al", "P"], "positions_A": [[7.99, 0.0, 0.999], [7.99, 1.412, 2.996], [1.998, 2.825, 2.996], [1.998, 4.238, 0.999], [7.99, 0.0, 4.994], [7.99, 1.412, 6.992], [1.998, 2.825, 6.992], [1.998, 4.238, 4.994], [7.99, 0.0, 8.989], [7.99, 1.412, 10.987], [1.998, 2.825, 10.987], [1.998, 4.238, 8.989], [7.99, 0.0, 12.984], [7.99, 1.412, 14.982], [1.998, 2.825, 14.982], [1.998, 4.238, 12.984], [7.99, 5.65, 0.999], [7.99, 7.062, 2.996], [1.998, 8.475, 2.996], [1.998, 9.888, 0.999], [7.99, 5.65, 4.994], [7.99, 7.062, 6.992], [1.998, 8.475, 6.992], [1.998, 9.888, 4.994], [7.99, 5.65, 8.989], [7.99, 7.062, 10.987], [1.998, 8.475, 10.987], [1.998, 9.888, 8.989], [7.99, 5.65, 12.984], [7.99, 7.062, 14.982], [1.998, 8.475, 14.982], [1.998, 9.888, 12.984], [3.995, 0.0, 0.999], [3.995, 1.412, 2.996], [5.993, 2.825, 2.996], [5.993, 4.238, 0.999], [3.995, 0.0, 4.994], [3.995, 1.412, 6.992], [5.993, 2.825, 6.992], [5.993, 4.238, 4.994], [3.995, 0.0, 8.989], [3.995, 1.412, 10.987], [5.993, 2.825, 10.987], [5.993, 4.238, 8.989], [3.995, 0.0, 12.984], [3.995, 1.412, 14.982], [5.993, 2.825, 14.982], [5.993, 4.238, 12.984], [3.995, 5.65, 0.999], [3.995, 7.062, 2.996], [5.993, 8.475, 2.996], [5.993, 9.888, 0.999], [3.995, 5.65, 4.994], [3.995, 7.062, 6.992], [5.993, 8.475, 6.992], [5.993, 9.888, 4.994], [3.995, 5.65, 8.989], [3.995, 7.062, 10.987], [5.993, 8.475, 10.987], [5.993, 9.888, 8.989], [3.995, 5.65, 12.984], [3.995, 7.062, 14.982], [5.993, 8.475, 14.982], [5.993, 9.888, 12.984], [7.96, 11.241, 16.969], [7.892, 1.389, 19.055], [2.032, 2.762, 18.982], [1.993, 4.243, 16.969], [7.96, 11.253, 20.923], [7.892, 1.389, 22.791], [2.032, 2.762, 22.863], [2.101, 4.358, 20.923], [7.944, 5.698, 16.969], [7.983, 7.273, 18.946], [2.032, 8.528, 18.977], [2.107, 9.83, 16.969], [7.947, 5.697, 20.923], [7.983, 7.273, 22.899], [2.032, 8.528, 22.868], [2.0, 9.939, 20.923], [4.026, 11.239, 16.969], [4.096, 1.278, 18.947], [5.959, 2.766, 18.977], [5.988, 4.062, 16.969], [4.027, 11.245, 20.923], [4.096, 1.278, 22.899], [5.959, 2.766, 22.869], [5.876, 4.177, 20.923], [4.035, 5.697, 16.969], [4.01, 7.159, 19.055], [5.965, 8.519, 18.978], [5.881, 9.781, 16.969], [4.027, 5.698, 20.923], [4.01, 7.159, 22.791], [5.965, 8.519, 22.868], [5.994, 9.892, 20.923], [7.96, 11.241, 24.876], [7.892, 1.389, 26.962], [2.032, 2.762, 26.89], [1.993, 4.243, 24.876], [7.96, 11.253, 28.83], [7.892, 1.389, 30.698], [2.032, 2.762, 30.77], [2.101, 4.358, 28.83], [7.944, 5.698, 24.876], [7.983, 7.273, 26.853], [2.032, 8.528, 26.884], [2.107, 9.83, 24.876], [7.947, 5.697, 28.83], [7.983, 7.273, 30.807], [2.032, 8.528, 30.776], [2.0, 9.939, 28.83], [4.026, 11.239, 24.876], [4.096, 1.278, 26.854], [5.959, 2.766, 26.884], [5.988, 4.062, 24.876], [4.027, 11.245, 28.83], [4.096, 1.278, 30.806], [5.959, 2.766, 30.776], [5.876, 4.177, 28.83], [4.035, 5.697, 24.876], [4.01, 7.159, 26.962], [5.965, 8.519, 26.885], [5.881, 9.781, 24.876], [4.027, 5.698, 28.83], [4.01, 7.159, 30.698], [5.965, 8.519, 30.775], [5.994, 9.892, 28.83]]}, "superlattice_after_relaxing": {"cell_A": [[7.99, 0.0, 0.0], [0.0, 11.3, 0.0], [0.0, 0.0, 31.795]], "symbols": ["Ge", "Ge", "Ge", "Ge", "Ge", "Ge", "Ge", "Ge", "Ge", "Ge", "Ge", "Ge", "Ge", "Ge", "Ge", "Ge", "Ge", "Ge", "Ge", "Ge", "Ge", "Ge", "Ge", "Ge", "Ge", "Ge", "Ge", "Ge", "Ge", "Ge", "Ge", "Ge", "Ge", "Ge", "Ge", "Ge", "Ge", "Ge", "Ge", "Ge", "Ge", "Ge", "Ge", "Ge", "Ge", "Ge", "Ge", "Ge", "Ge", "Ge", "Ge", "Ge", "Ge", "Ge", "Ge", "Ge", "Ge", "Ge", "Ge", "Ge", "Ge", "Ge", "Ge", "Ge", "In", "P", "In", "P", "Al", "P", "In", "P", "In", "P", "Al", "P", "In", "P", "Al", "P", "Al", "P", "Al", "P", "Al", "P", "Al", "P", "In", "P", "Al", "P", "Al", "P", "Al", "P", "In", "P", "In", "P", "Al", "P", "In", "P", "In", "P", "Al", "P", "In", "P", "Al", "P", "Al", "P", "Al", "P", "Al", "P", "Al", "P", "In", "P", "Al", "P", "Al", "P", "Al", "P"], "positions_A": [[7.973, 0.043, 0.98], [7.989, 1.551, 2.93], [1.995, 2.974, 3.016], [1.995, 4.377, 1.035], [7.993, 0.141, 4.941], [7.992, 1.545, 6.949], [1.999, 2.955, 7.003], [1.997, 4.364, 5.015], [7.989, 0.133, 8.946], [7.992, 1.55, 10.936], [1.996, 2.966, 10.979], [1.998, 4.379, 8.985], [7.992, 0.144, 12.927], [7.994, 1.501, 14.938], [2.024, 2.868, 14.92], [2.004, 4.373, 12.981], [7.963, 5.751, 1.02], [7.983, 7.206, 2.987], [1.997, 8.619, 2.961], [2.006, 9.942, 0.902], [7.992, 5.78, 4.971], [7.989, 7.204, 6.958], [2.0, 8.615, 6.977], [1.999, 10.021, 4.969], [7.989, 5.788, 8.947], [7.989, 7.186, 10.945], [1.996, 8.603, 10.999], [1.998, 10.02, 8.99], [7.991, 5.789, 12.943], [7.981, 7.188, 14.93], [2.015, 8.568, 14.983], [2.002, 10.035, 13.002], [4.011, 0.05, 0.991], [3.998, 1.562, 2.937], [5.996, 2.979, 2.954], [5.994, 4.278, 0.876], [3.993, 0.143, 4.946], [3.995, 1.542, 6.961], [5.992, 2.957, 6.98], [5.994, 4.365, 4.974], [3.997, 0.135, 8.969], [3.994, 1.556, 10.965], [5.995, 2.965, 11.004], [5.993, 4.372, 8.987], [3.993, 0.154, 12.966], [3.992, 1.41, 15.057], [5.968, 2.863, 14.999], [5.987, 4.372, 13.03], [4.021, 5.747, 0.982], [4.003, 7.207, 2.957], [5.993, 8.621, 3.005], [5.984, 9.916, 0.947], [3.994, 5.778, 4.95], [3.997, 7.2, 6.944], [5.991, 8.618, 6.983], [5.992, 10.035, 4.99], [3.997, 5.789, 8.941], [3.997, 7.196, 10.935], [5.995, 8.605, 10.993], [5.993, 10.02, 8.991], [3.994, 5.787, 12.922], [4.005, 7.154, 14.924], [5.976, 8.575, 14.939], [5.988, 10.049, 12.98], [7.976, 11.21, 16.991], [7.892, 1.265, 19.134], [2.032, 2.617, 18.953], [1.998, 4.087, 16.905], [7.959, 11.115, 20.977], [7.892, 1.259, 22.836], [2.031, 2.638, 22.847], [2.101, 4.23, 20.891], [7.959, 5.59, 16.959], [7.988, 7.14, 18.966], [2.028, 8.388, 19.019], [2.091, 9.75, 17.046], [7.946, 5.568, 20.945], [7.984, 7.136, 22.93], [2.029, 8.392, 22.889], [1.998, 9.808, 20.955], [4.009, 11.164, 17.022], [4.098, 1.143, 19.023], [5.961, 2.619, 19.035], [5.99, 3.989, 17.082], [4.028, 11.102, 20.976], [4.096, 1.152, 22.93], [5.96, 2.636, 22.885], [5.873, 4.057, 20.953], [4.024, 5.599, 16.999], [4.006, 7.035, 19.103], [5.969, 8.383, 18.982], [5.899, 9.729, 17.001], [4.024, 5.574, 20.959], [4.007, 7.024, 22.833], [5.966, 8.381, 22.881], [5.995, 9.752, 20.937], [7.962, 11.114, 24.922], [7.891, 1.261, 27.015], [2.034, 2.627, 26.892], [1.994, 4.107, 24.875], [7.959, 11.116, 28.88], [7.899, 1.275, 30.759], [2.01, 2.729, 30.842], [2.099, 4.233, 28.821], [7.946, 5.566, 24.911], [7.983, 7.148, 26.89], [2.03, 8.4, 26.878], [2.106, 9.703, 24.883], [7.949, 5.562, 28.863], [7.988, 7.107, 30.884], [2.018, 8.41, 30.749], [1.997, 9.805, 28.807], [4.026, 11.106, 24.895], [4.098, 1.142, 26.869], [5.959, 2.631, 26.869], [5.989, 3.934, 24.881], [4.027, 11.107, 28.841], [4.084, 1.249, 30.748], [5.975, 2.701, 30.73], [5.879, 4.062, 28.774], [4.032, 5.566, 24.919], [4.009, 7.038, 27.004], [5.966, 8.392, 26.883], [5.882, 9.652, 24.881], [4.023, 5.566, 28.867], [4.003, 7.021, 30.772], [5.976, 8.405, 30.786], [5.995, 9.75, 28.826]]}, "run_times": ["r²SCAN+rVV10 relaxation of a strained layer in VASP, 2 runs (4 to 32 atoms): 65 to 984 s each on 16 vCPUs (AMD EPYC, Intel Xeon).", "r²SCAN and HSE06 levels of a strained layer in VASP, 2 runs (4 to 32 atoms): 246 to 773 s each on 16 vCPUs (AMD EPYC, Intel Xeon).", "r²SCAN levels of a strained layer, without and with spin–orbit coupling, in VASP, 2 runs (4 to 32 atoms): 62 to 418 s each on 16 vCPUs (AMD EPYC, Intel Xeon).", "r²SCAN relaxation of the superlattice in VASP (128 atoms): 2,571 s on 60 vCPUs (AMD EPYC)."]}